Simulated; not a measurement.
{"step": "SiH2OCH(CH3)2* → SiHOCH(CH3)2* + H*", "face": "Ti₅Si₃(0001)", "about": "Part of a network of reactions for the thermal atomic layer deposition of Ti5Si3 on itself. The slab was cut from the crystal at rev-vdW-DF2's lattice (a = 7.444, c = 5.105 Å), and is 7.7 Å thick, with its lowest 53% of atoms held and Si and Ti outermost. In rev-vdW-DF2 it had the lowest surface energy of 13 endings of 3 low-index faces that aren't polar, each in its smallest cell, at chemical potentials midway between those of the film's equilibria with its two neighbouring solids. It's a magnet in rev-vdW-DF2, with up to 0.3 μB on an atom, and the learned potentials that proposed its structures take no spin. In rev-vdW-DF2's tests of this slab with Cl, CO and an adatom, a finer k-mesh than the energies' moved an energy of adsorption by up to 0.005 eV (0.2%), and more held layers by 0.08 eV (3.8%), where the percentages are of those energies' mean size. The moments lie in the slab's held underside, and the calculated crystal has none. They vary by a few μB a cell with the method and the k-mesh, at little cost in energy. r²SCAN+rVV10 would make the clean slab a stronger magnet, and 10 meV an atom lower than without spin, but that state isn't used.", "method": "Plane-wave PAW DFT in our DFT code. rev-vdW-DF2 made the structures and vibrations, from starts that learned potentials proposed, and r²SCAN+rVV10, optB88-vdW and RPBE are single points on those structures. optB88-vdW is close kin to rev-vdW-DF2, so their agreement shows little, and RPBE has no dispersion, so it binds large fragments too weakly. A star marks what is adsorbed. Each fragment is alone in its cell on a clean face, where a film that grows is crowded and rough. Energies are electronic, with no zero-point energy unless they say so. The slab is Ti54Si36, with its lowest 48 atoms held, in a cell of 1.44 nm² by 25 Å, with a dipole correction. Its k-mesh is 2×2 shifted for structures and 3×3 shifted for energies, which are extrapolated from a Gaussian smearing of 0.2 eV. Each energy had a search for lower electronic states. rev-vdW-DF2's also tested for a magnet, and the other methods have spin only where it found one. Wavenumbers are with the slab held still, so by the reduced mass the stretch of a bond to one of its atoms is too low, by up to about half where that atom is much the lighter. Reactants and products are each at their lowest found, and apart, from runs that aren't among those timed here. Atoms count as bonded within 1.22 times the sum of their covalent radii plus 0.1 Å, and hollows of different stacking aren't told apart.", "search": "The learned potential PET-MAD began 18 scans and 40 guesses with the bonds half made, and refined the lowest, which it also tried at 24 other places. Another learned potential climbed from 32 copies of the lowest tops. DFT tried 2 of the lowest paths, and a lower one may exist. Moves between sites and conformers are taken to be faster than the step. One calculator jumped between all these structures, which is the likely cause of any warning on its trajectory's energy.", "known_errors": ["Against 15 barriers of small molecules on Ru, Rh, Ir and NiAl, derived from measurements (three are those of functionals that match molecular beams, one of them RPBE), the mean absolute error was 0.41 eV (46% of the mean size) in rev-vdW-DF2, 0.50 (55%) in r²SCAN+rVV10, 0.35 (39%) in optB88-vdW and 0.16 (18%) in RPBE. On average rev-vdW-DF2 put the 7 from the gas 0.56 eV (77%) too low, the 5 splittings on the surface 0.29 eV (31%) too low and the 3 recombinations 0.28 eV (22%) too high. In rev-vdW-DF2, 29 differences between them of over 0.2 eV (0.87 on average) were 58% off, and 86% had the right sign. So rev-vdW-DF2 missed our pass mark (0.2 eV and 25%, with differences under 50% off and 85% right in sign). RPBE met it. Trends between faces are barely tested. No measured case had a halogen, a precursor or a large ligand, or was on Mo or a silicide.", "A random 162 steps were searched again on PET-MAD alone, about three times as hard and from another seed. In rev-vdW-DF2 its top was over 0.1 eV lower (about 14% of a typical barrier) in 24, and that much higher in 11. Only 10 of the lower ones were converged saddles that lead to the products, and those were at most 0.5 eV lower.", "As a test of the program alone, VASP made r²SCAN+rVV10 single points on the same structures for 1099 steps of smaller fragments without spin. Its barriers differed from our DFT code's by a mean 0.004 eV (0.6% of their mean size), and by at most 0.03."], "outcome": "The top is a saddle that was converged on DFT's forces, with a negative curvature along its mode. DFT relaxations from its two sides gave the structures before and after it. Those could stop at 0.05 eV/Å, so either may be a shelf and no true minimum.", "top_above_the_reactants_eV": {"rev-vdW-DF2": 0.65, "r²SCAN+rVV10": 0.72, "optB88-vdW": 0.75, "RPBE": 0.75, "range": "0.10 eV, 14% of their mean size (0.10 eV without RPBE)"}, "reaction_energy_eV": {"rev-vdW-DF2": -0.77, "r²SCAN+rVV10": -0.77, "optB88-vdW": -0.72, "RPBE": -0.67, "range": "0.10 eV, 14% of their mean size (0.05 eV without RPBE)", "signs": "agree"}, "rates": {"about": "By transition-state theory, at kT/h over the highest in free energy of the top and the two sides, with no tunnelling, diffusion or count of equivalent paths. Where two fragments meet, a constant is per site, and is to be multiplied by both coverages. The adsorbate's atoms vibrate harmonically on a rigid slab, with imaginary modes and those under 50 cm⁻¹ raised to that, which understates the entropy of what is loosely bound.", "°C": [200, 300, 400], "forward": {"rev-vdW-DF2_zero_point_change_to_the_top_eV": -0.08, "rev-vdW-DF2_prefactor_over_the_top_at_300_°C_per_s": "7.8e+12", "log10_rate_constant_per_s": {"rev-vdW-DF2": [6.7, 7.8, 8.6], "r²SCAN+rVV10": [6.0, 7.3, 8.1], "optB88-vdW": [5.7, 7.0, 7.9], "RPBE": [5.7, 7.0, 7.9], "range": [1.0, 0.8, 0.7], "range_without_RPBE": [1.0, 0.8, 0.7]}}, "backward": {"rev-vdW-DF2_zero_point_change_to_the_top_eV": -0.05, "rev-vdW-DF2_prefactor_over_the_top_at_300_°C_per_s": "8.4e+12", "log10_rate_constant_per_s": {"rev-vdW-DF2": [-1.8, 0.8, 2.6], "r²SCAN+rVV10": [-2.5, 0.2, 2.2], "optB88-vdW": [-2.3, 0.4, 2.3], "RPBE": [-1.7, 0.9, 2.7], "range": [0.8, 0.7, 0.5], "range_without_RPBE": [0.7, 0.6, 0.4]}}}, "in_rev-vdW-DF2": {"apart": {"SiH2OCH(CH3)2*": "O to 1 Ti; Si to 3 Ti; H to 1 Ti", "SiHOCH(CH3)2*": "O to 1 Ti; Si to 3 Ti; H to 1 Ti", "H*": "H to 3 Ti"}, "along_the_path": {"before": {"eV_against_the_top_on_the_structures_mesh": -0.59, "parting_Si12–H13_Å": 1.54, "bonded": "O to 1 Ti; Si to 3 Ti"}, "top": {"eV_against_the_top_on_the_structures_mesh": 0.0, "parting_Si12–H13_Å": 1.8, "bonded": "O to 1 Ti; Si to 3 Ti; H to 1 Ti (×2)"}, "after": {"eV_against_the_top_on_the_structures_mesh": -0.1, "parting_Si12–H13_Å": 2.13, "bonded": "O to 1 Ti; Si to 3 Ti; H to 1 Si and 1 Ti; H to 1 Ti"}}, "at_the_top": {"bonds_to_the_slab_Å": {"O11–Ti(s)": [2.12], "Si12–Ti(s)": [2.44, 2.52, 2.64], "H13–Ti(s)": [1.85], "H14–Ti(s)": [2.07]}, "own_bonds_Å": {"C1–C5": 1.52, "C5–C7": 1.52, "C5–O11": 1.47, "O11–Si12": 1.74, "Si12–H13": 1.8, "Si12–H14": 1.59}, "bader_charge_e": -0.97, "bader_charges_e": {"C1": 0.01, "C5": 0.43, "C7": 0.03, "O11": -1.34, "Si12": 0.9}, "work_function_eV": {"clean": 4.54, "with_it": 4.04}, "d_band_centre_of_the_bonded_atoms_when_clean_eV": 0.95, "moment_of_the_cell_μB": {"clean": 2.07, "with_it": 0.47}, "largest_move_of_a_slab_atom_Å": 0.16, "wavenumbers_cm-1": "560i 42 51 73 160 176 194 230 271 290 297 366 407 507 542 582 815 836 892 898 908 924 1078 1130 1155 1315 1325 1353 1368 1375 1427 1429 1441 1451 1635 2923 2939 2944 3006 3014 3017 3020", "structure_Å": "C1 0.00 0.00 4.11; H2 0.89 0.45 3.65; H3 0.27 -0.97 4.55; H4 -0.33 0.66 4.93; C5 -1.12 -0.16 3.10; H6 -1.34 0.81 2.63; C7 -2.39 -0.76 3.69; H8 -2.80 -0.09 4.45; H9 -2.17 -1.73 4.15; H10 -3.14 -0.91 2.90; O11 -0.70 -1.04 2.00; Si12 0.81 -1.77 1.57; H13 1.42 -0.09 1.32; H14 0.51 -3.30 1.88; Ti(s) -1.03 -0.85 -0.09; Ti(s) 0.63 -3.58 -0.17; Ti(s) 2.25 -0.83 -0.17"}}, "doubts": ["Some of these results are doubtful; see the notes after them."], "notes_on_the_results": {"doubts": ["SiH2OCH(CH3)2* has no spin in r²SCAN+rVV10, which would make the slab a stronger magnet. Its energy includes rev-vdW-DF2's change with spin less the clean slab's, of -0.01 eV.", "SiH2OCH(CH3)2* had the program's warning on its electronic state: unconfirmed state.", "SiHOCH(CH3)2* has no spin in r²SCAN+rVV10, which would make the slab a stronger magnet. Its energy includes rev-vdW-DF2's change with spin less the clean slab's, of -0.01 eV.", "SiHOCH(CH3)2* had the program's warning on its electronic state: unconfirmed state.", "H* has no spin in r²SCAN+rVV10, which would make the slab a stronger magnet. Its energy includes rev-vdW-DF2's change with spin less the clean slab's, of -0.03 eV.", "H* had the program's warning on its electronic state: changed order, unconfirmed state.", "The top has no spin in r²SCAN+rVV10, which would make the slab a stronger magnet. Its energy includes rev-vdW-DF2's change with spin less the clean slab's, of -0.01 eV.", "The top had the program's warning on its electronic state: unconfirmed state."]}, "run_times": ["a search for a fragment's poses with the learned potential PET-MAD (104 atoms): 1,123 s on 16 vCPUs (AMD EPYC).", "a search for a step's saddles with the learned potential PET-MAD (104 atoms): 1,837 s on 16 vCPUs (Intel Xeon).", "rev-vdW-DF2 search for a saddle and its ends in our DFT code, with the learned potential PET-MAD choosing the steps (104 atoms): 2,534 s on 16 vCPUs (AMD EPYC).", "rev-vdW-DF2 relaxation of a slab in our DFT code (90 atoms): 360 s on 16 vCPUs (AMD EPYC).", "rev-vdW-DF2 single point on a slab in our DFT code, with a search for lower electronic states, 4 runs (90 to 104 atoms): 38 to 9,352 s each on 16 vCPUs (AMD EPYC, Intel Xeon).", "r²SCAN+rVV10 single point on a slab in our DFT code, with a search for lower electronic states, 2 runs (90 to 104 atoms): 334 to 359 s each on 16 vCPUs (Intel Xeon).", "optB88-vdW single point on a slab in our DFT code, with a search for lower electronic states (90 atoms): 889 s on 16 vCPUs (AMD EPYC).", "RPBE single point on a slab in our DFT code, with a search for lower electronic states (90 atoms): 1,175 s on 16 vCPUs (AMD EPYC).", "searches for saddles and their ends with a learned potential, and not DFT (104 atoms): 39 s on one shared H100.", "rev-vdW-DF2 single point on a slab in our DFT code, with a search for lower electronic states (104 atoms): 928 s on 32 vCPUs (Intel Xeon).", "optB88-vdW single point on a slab in our DFT code, with a search for lower electronic states (104 atoms): 929 s on 32 vCPUs (AMD EPYC).", "RPBE single point on a slab in our DFT code, with a search for lower electronic states (104 atoms): 855 s on 32 vCPUs (AMD EPYC).", "rev-vdW-DF2 force constants of an adsorbate by finite differences in our DFT code, 3 runs (104 atoms): 937 to 1,371 s each on 16 vCPUs (AMD EPYC)."]}